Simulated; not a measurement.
{"formula": "C28H34N4O4", "space_group": "P-1", "property": "band gap", "method": {"name": "HSE06, without phonons or spin–orbit coupling, but for the values that name the coupling", "program": "dft", "known_error": ""}, "notes": ["Coordinates of k are in the reciprocal axes of the conventional cell."], "values": {"band_gap_eV": 3.34, "gap_type": "indirect", "valence_top_at": "zone-boundary point k = (0, 0.5, −0.5)", "conduction_bottom_at": "zone-boundary point k = (0.5, −0.5, 0.5)", "least_direct_gap_eV": 3.39, "least_direct_gap_at": "zone-boundary point k = (0, 0.5, −0.5)", "band_gap_with_spin_orbit_eV": 3.34}, "structure": {"cell": {"a": 8.016, "b": 7.834, "c": 10.44, "alpha": 111.58, "beta": 91.11, "gamma": 97.2}, "sites": [["C", "2i", 0.0028, 0.2735, 0.3875], ["C", "2i", 0.0236, 0.719, 0.1765], ["C", "2i", 0.0439, 0.1899, 0.9159], ["C", "2i", 0.042, 0.6333, 0.6961], ["C", "2i", 0.1195, 0.8543, 0.5888], ["C", "2i", 0.1722, 0.31, 0.4489], ["C", "2i", 0.2039, 0.6674, 0.757], ["C", "2i", 0.2089, 0.788, 0.225], ["C", "2i", 0.227, 0.2641, 0.9692], ["C", "2i", 0.2808, 0.8901, 0.6494], ["C", "2i", 0.2896, 0.1728, 0.0635], ["C", "2i", 0.324, 0.7975, 0.7348], ["C", "2i", 0.4259, 0.4385, 0.4993], ["C", "2i", 0.4689, 0.2507, 0.1198], ["H", "2i", 0.0061, 0.5685, 0.1191], ["H", "2i", 0.0341, 0.7897, -0.0041], ["H", "2i", 0.0316, 0.0397, 0.8594], ["H", "2i", 0.0531, 0.2573, 0.7343], ["H", "2i", 0.0504, 0.468, 0.2869], ["H", "2i", 0.0888, 0.9269, 0.5231], ["H", "2i", 0.2086, 0.1922, 0.1494], ["H", "2i", 0.2295, 0.9371, 0.2851], ["H", "2i", 0.2355, 0.5908, 0.8195], ["H", "2i", 0.2402, 0.4148, 0.0257], ["H", "2i", 0.2567, 0.7199, 0.2899], ["H", "2i", 0.2874, 0.7636, 0.1372], ["H", "2i", 0.2805, 0.023, 0.007], ["H", "2i", 0.3063, 0.2417, 0.8814], ["H", "2i", 0.3753, 0.9891, 0.6315], ["H", "2i", 0.4462, 0.7753, 0.9643], ["H", "2i", 0.482, 0.4007, 0.1786], ["O", "2i", 0.285, 0.4397, 0.4264], ["O", "2i", 0.4842, 0.8403, 0.7906], ["N", "2i", 0.2403, 0.2363, 0.5271], ["N", "2i", 0.4053, 0.3202, 0.5603]], "relaxed_in": "r²SCAN+rVV10", "starting_structure": "a measured one from the Crystallography Open Database"}, "ground_state": {"method": "r²SCAN+rVV10", "program": "dft", "energy_above_hull_meV_per_atom": 190, "band_gap_eV": 2.62, "magnetic_order": "none"}, "notes_on_the_results": {"notes": ["Spin–orbit coupling doesn't change the gap in r²SCAN on this structure, and so is taken not to change HSE06's.", "The remaining notes are on the crystal's structure and ground state.", "Its volume ends 7% smaller than in the measured structure from which it began. The calculation leaves out thermal and zero-point expansion."]}, "run_times": {"this_property": ["HSE06 single point with band energies (70 atoms, 18 k-points, bands at 6 k-points): 19 s on 32 vCPUs (AMD EPYC).", "r²SCAN single point, 2 runs (70 atoms): 14 s (18 k-points) and 14 s (75 k-points) on 16 vCPUs.", "r²SCAN single point with band energies, 2 runs (70 atoms, 18 k-points): 16 s (bands at 78 k-points) and 43 s (bands at 62 k-points) on 16 vCPUs.", "r²SCAN+SOC single point with band energies (70 atoms, 18 k-points, with a search for the band edges over many further k-points): 2.8 min on 16 vCPUs (Intel Xeon).", "Together these used 77 vCPU-minutes.", "Of these, the runs added for a study of the band edges with spin–orbit coupling (methods run: r²SCAN, r²SCAN+SOC) used 67 vCPU-minutes.", "A calculation may also rest on runs that weren't added for it."]}}